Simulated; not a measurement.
{"material": "amorphous Al₀.₆P₀.₄O₁.₁₆N₀.₅ on 4H-SiC", "family": "amorphous insulators on GaN and silicon carbide", "design": {"channel": "4H-SiC", "host": "Al", "guest": "P", "share": 0.4, "nitrogen": 0.3}, "what": "one cell of amorphous Al₀.₆P₀.₄O₁.₁₆N₀.₅", "formula": "Al27N23O51P18", "method": "Quenched from the melt with the learned potential PET-MAD, which also gave the vibrations, and relaxed with its cell in r²SCAN (our DFT code). The gap with vibrations is from one snapshot, so its difference from the gap at rest is noisy. A gap is at Γ. It passes over one filled level for every 20 anions, and up to as many empty ones that are spread over fewer than ten atoms. The optical permittivity is from r²SCAN in VASP.", "check_against_measurements": {"summary": "Barriers for holes were compared with 18 photoemission values from three groups, mostly of simple oxides on GaN. A change of insulator within one group's values was 0.63 eV off, against 1.03 eV for predicting no change, but among the metal oxides alone it was hardly better than predicting no change. Barriers for electrons failed the same check (1.6 eV off, no better than no change), and oxynitrides, the interface's own dipole and the other properties are unchecked.", "properties": {"barrier for holes": {"bar": "missed, with an error in a change of 0.63 eV, where 0.5 was allowed and predicting no change gives 1.03", "least_change_taken_as_resolved": "0.65 eV"}}, "failed": {"barrier for electrons": "an error in a change of 1.63 eV, against a bar of 0.50 and 1.60 for predicting no change"}}, "known_limit": "Against 12 measured cases on GaN and SiC, ten of this method's conduction edges were within about 0.8 eV, as often high as low. MgO's was about 3 eV too low, and that of an oxide of Al and Ti 1.5 eV too high. So a change in the barrier for electrons between insulators was no better than predicting none.", "caveats": ["By our own rule, a cell is partly crystallised if its cations' strongest Bragg peak is over half a perfect crystal's. Glassy ones have 0.15 to 0.4 of it, and some lie between.", "The hybrid's gaps of these glasses can miss those of real films by about 2 eV either way. Silica's is 9.9 eV against a measured 8.9 (Afanas'ev and Stesmans, 2000), and MgO's barriers on GaN are 2.3 eV for holes and 0.1 for electrons, against a measured 1.2 and 2.8 (Supardan and colleagues, 2019)."], "quench_ps": 13.8, "partly_crystallised": false, "density_g_cm3": 2.653, "optical_permittivity_zz": 2.717, "gap_ev": {"r2scan": 4.274, "hse06": 5.234, "dielectric_dependent_pbe0": 7.052, "dielectric_dependent_pbe0_with_vibrations": 6.762}, "cations": {"Al": {"anions_around": 4.259, "median_bond_angstrom": 1.811}, "P": {"anions_around": 4.0, "median_bond_angstrom": 1.575}}, "largest_force_left_ev_angstrom": 0.06, "structure_from_learned_potential": {"lattice_angstrom": [[11.508, 0.0, 0.0], [0.0, 11.508, 0.0], [0.0, 0.0, 11.508]], "sites_fractional": [["O", 0.0772, 0.5512, 0.5481], ["O", 0.2266, 0.556, 0.3934], ["O", 0.4239, 0.6884, 0.0605], ["O", 0.6481, 0.0841, 0.0925], ["Al", 0.3409, 0.6331, 0.7399], ["O", 0.4845, 0.8908, 0.1327], ["Al", 0.4805, 0.433, 0.4239], ["O", 0.462, 0.0764, 0.4954], ["Al", 0.9118, 0.0782, 0.8394], ["N", 0.5882, 0.9712, 0.7351], ["O", 0.8071, 0.3569, 0.532], ["O", 0.3939, 0.312, 0.3639], ["P", 0.4794, 0.6875, 0.9282], ["N", 0.1747, 0.2971, 0.7092], ["Al", 0.3538, 0.0753, 0.6088], ["O", 0.1224, 0.3733, 0.427], ["Al", 0.5554, 0.6348, 0.5862], ["Al", 0.7308, 0.7772, 0.8817], ["Al", 0.3713, 0.161, 0.3983], ["Al", 0.3095, 0.6676, 0.4513], ["P", 0.7954, 0.6638, 0.6965], ["O", 0.535, 0.4483, 0.2794], ["P", 0.2679, 0.4019, 0.7193], ["Al", 0.0548, 0.5424, 0.6965], ["O", 0.0606, 0.8585, 0.993], ["Al", 0.0178, 0.1085, 0.4829], ["P", 0.0212, 0.9075, 0.6474], ["O", 0.088, 0.9991, 0.575], ["Al", 0.5453, 0.9772, 0.4113], ["O", 0.3419, 0.9258, 0.6494], ["O", 0.764, 0.116, 0.8648], ["Al", 0.5922, 0.7817, 0.1215], ["O", 0.2958, 0.907, 0.0138], ["N", 0.6826, 0.95, 0.5207], ["O", 0.9844, 0.2008, 0.7893], ["O", 0.2974, 0.6877, 0.6065], ["P", 0.6889, 0.286, 0.5299], ["Al", 0.6495, 0.5278, 0.222], ["N", 0.4731, 0.6127, 0.4442], ["N", 0.4769, 0.8428, 0.3708], ["O", 0.3038, 0.4053, 0.5841], ["O", 0.9375, 0.8389, 0.5686], ["P", 0.9401, 0.9068, 0.0198], ["Al", 0.6343, 0.1288, 0.7806], ["N", 0.7125, 0.48, 0.0801], ["O", 0.9175, 0.4298, 0.1638], ["O", 0.8491, 0.8264, 0.9613], ["N", 0.7213, 0.6083, 0.5939], ["O", 0.313, 0.2863, 0.1433], ["N", 0.7481, 0.8026, 0.7183], ["N", 0.5401, 0.2168, 0.8723], ["Al", 0.4245, 0.3656, 0.2106], ["P", 0.4149, 0.9553, 0.0407], ["N", 0.381, 0.3523, 0.7898], ["O", 0.1154, 0.8223, 0.6872], ["O", 0.5362, 0.2581, 0.1681], ["O", 0.9291, 0.8853, 0.1584], ["O", 0.9561, 0.9624, 0.7497], ["N", 0.2144, 0.5253, 0.7607], ["O", 0.4719, 0.5577, 0.6891], ["P", 0.8356, 0.8062, 0.2177], ["Al", 0.1952, 0.2979, 0.5397], ["P", 0.3304, 0.6326, 0.1488], ["N", 0.5911, 0.676, 0.2409], ["P", 0.8262, 0.395, 0.0722], ["O", 0.2155, 0.6751, 0.0974], ["Al", 0.2412, 0.8289, 0.5974], ["O", 0.5543, 0.7878, 0.607], ["O", 0.8065, 0.263, 0.0834], ["N", 0.69, 0.1865, 0.429], ["O", 0.5467, 0.0698, 0.2827], ["N", 0.4159, 0.0885, 0.0988], ["N", 0.8703, 0.057, 0.5002], ["N", 0.699, 0.1805, 0.6368], ["O", 0.8663, 0.6798, 0.1936], ["O", 0.0169, 0.5477, 0.3452], ["Al", 0.4312, 0.9377, 0.7836], ["Al", 0.7767, 0.1283, 0.0206], ["Al", 0.7332, 0.4924, 0.9106], ["P", 0.6413, 0.8791, 0.6509], ["N", 0.4057, 0.7525, 0.8306], ["O", 0.0308, 0.2355, 0.5762], ["Al", 0.1805, 0.8303, 0.0885], ["P", 0.5446, 0.1279, 0.1632], ["O", 0.4803, 0.964, 0.9284], ["Al", 0.8398, 0.9057, 0.4747], ["O", 0.6569, 0.4279, 0.8034], ["Al", 0.8956, 0.5434, 0.2608], ["O", 0.1914, 0.1158, 0.1085], ["N", 0.9169, 0.0395, 0.997], ["O", 0.0747, 0.1138, 0.3478], ["Al", 0.1671, 0.0452, 0.2519], ["P", 0.4112, 0.2145, 0.8342], ["O", 0.3072, 0.2049, 0.9417], ["Al", 0.3085, 0.8762, 0.3181], ["O", 0.4832, 0.5541, 0.9107], ["N", 0.3568, 0.7008, 0.2701], ["P", 0.11, 0.5051, 0.4286], ["O", 0.8674, 0.4209, 0.9463], ["O", 0.7647, 0.6293, 0.8314], ["O", 0.9266, 0.6388, 0.6977], ["O", 0.8431, 0.8288, 0.3471], ["P", 0.4901, 0.7096, 0.3299], ["O", 0.3499, 0.5029, 0.1546], ["O", 0.3109, 0.0454, 0.3209], ["O", 0.2692, 0.1688, 0.5173], ["Al", 0.5118, 0.4488, 0.7967], ["N", 0.6031, 0.7446, 0.9657], ["P", 0.0368, 0.2858, 0.7043], ["Al", 0.7383, 0.4868, 0.4902], ["N", 0.6005, 0.3948, 0.5177], ["O", 0.2472, 0.813, 0.4474], ["O", 0.7632, 0.5183, 0.3385], ["P", 0.3017, 0.1771, 0.0728], ["O", 0.9822, 0.4063, 0.7166], ["N", 0.1787, 0.8912, 0.2271], ["N", 0.3741, 0.1071, 0.7567], ["O", 0.7233, 0.8499, 0.1655], ["P", 0.7403, 0.0969, 0.5238]]}, "structure_after_r2scan": {"lattice_angstrom": [[11.601, 0.239, 0.002], [0.239, 11.271, 0.139], [0.002, 0.139, 11.609]], "sites_fractional": [["O", 0.0695, 0.5564, 0.5421], ["O", 0.2272, 0.5652, 0.3974], ["O", 0.4314, 0.6857, 0.0632], ["O", 0.6457, 0.0797, 0.0843], ["Al", 0.3443, 0.629, 0.7422], ["O", 0.4862, 0.8876, 0.1305], ["Al", 0.4869, 0.436, 0.421], ["O", 0.4609, 0.0773, 0.4949], ["Al", 0.9045, 0.077, 0.8337], ["N", 0.5816, 0.9719, 0.7314], ["O", 0.8081, 0.3477, 0.5314], ["O", 0.3981, 0.3169, 0.3657], ["P", 0.4833, 0.6785, 0.93], ["N", 0.1655, 0.2991, 0.7126], ["Al", 0.3574, 0.0767, 0.6117], ["O", 0.1271, 0.3775, 0.425], ["Al", 0.5567, 0.6249, 0.5925], ["Al", 0.7344, 0.7711, 0.8837], ["Al", 0.3656, 0.1672, 0.402], ["Al", 0.3141, 0.6706, 0.4546], ["P", 0.7963, 0.6617, 0.6981], ["O", 0.5433, 0.4439, 0.2798], ["P", 0.2559, 0.406, 0.7198], ["Al", 0.0529, 0.5508, 0.6914], ["O", 0.0628, 0.8536, 0.9956], ["Al", 0.0099, 0.1153, 0.4796], ["P", 0.0181, 0.9062, 0.6428], ["O", 0.0818, 0.0007, 0.5716], ["Al", 0.5456, 0.9775, 0.4109], ["O", 0.3404, 0.926, 0.6539], ["O", 0.7562, 0.1157, 0.8627], ["Al", 0.5935, 0.7744, 0.1183], ["O", 0.2961, 0.915, 0.0161], ["N", 0.6827, 0.9481, 0.5198], ["O", 0.9727, 0.2026, 0.7836], ["O", 0.3052, 0.6889, 0.6077], ["P", 0.6885, 0.2856, 0.5296], ["Al", 0.6564, 0.5234, 0.2255], ["N", 0.4766, 0.6119, 0.4462], ["N", 0.4763, 0.8459, 0.3722], ["O", 0.2923, 0.406, 0.588], ["O", 0.9399, 0.8362, 0.564], ["P", 0.9401, 0.9004, 0.0169], ["Al", 0.6293, 0.1291, 0.776], ["N", 0.7182, 0.4773, 0.0841], ["O", 0.9201, 0.4145, 0.1711], ["O", 0.8542, 0.8184, 0.9587], ["N", 0.7255, 0.6054, 0.5975], ["O", 0.3196, 0.2945, 0.1415], ["N", 0.7454, 0.8013, 0.7207], ["N", 0.5333, 0.2344, 0.8548], ["Al", 0.4301, 0.367, 0.2127], ["P", 0.4157, 0.957, 0.0399], ["N", 0.3664, 0.3583, 0.7933], ["O", 0.1157, 0.8195, 0.6844], ["O", 0.5385, 0.2574, 0.1648], ["O", 0.9259, 0.8796, 0.1549], ["O", 0.9496, 0.9609, 0.7426], ["N", 0.2052, 0.5341, 0.7576], ["O", 0.4754, 0.5477, 0.6963], ["P", 0.8321, 0.8019, 0.2129], ["Al", 0.187, 0.2989, 0.5454], ["P", 0.3367, 0.6384, 0.1529], ["N", 0.5945, 0.675, 0.2454], ["P", 0.8306, 0.3854, 0.0789], ["O", 0.2224, 0.6835, 0.1012], ["Al", 0.2422, 0.833, 0.5978], ["O", 0.5565, 0.784, 0.6085], ["O", 0.8069, 0.2521, 0.0898], ["N", 0.6822, 0.1898, 0.4272], ["O", 0.5555, 0.0633, 0.2787], ["N", 0.418, 0.0905, 0.0985], ["N", 0.8662, 0.0562, 0.4914], ["N", 0.6974, 0.1751, 0.6337], ["O", 0.8641, 0.6726, 0.1913], ["O", 0.0228, 0.5554, 0.3368], ["Al", 0.4298, 0.9303, 0.7863], ["Al", 0.7741, 0.1246, 0.0169], ["Al", 0.7396, 0.4865, 0.9141], ["P", 0.6385, 0.8769, 0.6508], ["N", 0.4083, 0.7492, 0.8327], ["O", 0.0284, 0.2402, 0.5756], ["Al", 0.1825, 0.8408, 0.0929], ["P", 0.5467, 0.1243, 0.1606], ["O", 0.479, 0.9644, 0.9272], ["Al", 0.8403, 0.9013, 0.4685], ["O", 0.6636, 0.4248, 0.8101], ["Al", 0.8996, 0.5345, 0.2615], ["O", 0.1924, 0.1307, 0.1108], ["N", 0.9136, 0.0354, 0.9899], ["O", 0.072, 0.1262, 0.3484], ["Al", 0.166, 0.0587, 0.253], ["P", 0.4007, 0.2192, 0.8312], ["O", 0.3067, 0.207, 0.9428], ["Al", 0.309, 0.8824, 0.3186], ["O", 0.4828, 0.5429, 0.9166], ["N", 0.3615, 0.7066, 0.2714], ["P", 0.1121, 0.5125, 0.4259], ["O", 0.8731, 0.4102, 0.9543], ["O", 0.7737, 0.6224, 0.8326], ["O", 0.9275, 0.6475, 0.697], ["O", 0.8348, 0.827, 0.3409], ["P", 0.4932, 0.7117, 0.3319], ["O", 0.3547, 0.5059, 0.1631], ["O", 0.3103, 0.0567, 0.3192], ["O", 0.2671, 0.1699, 0.5204], ["Al", 0.5163, 0.4242, 0.8086], ["N", 0.6065, 0.7338, 0.9645], ["P", 0.0288, 0.2902, 0.7032], ["Al", 0.7447, 0.4868, 0.4927], ["N", 0.6033, 0.4016, 0.5214], ["O", 0.2505, 0.8209, 0.4491], ["O", 0.7698, 0.514, 0.3415], ["P", 0.3038, 0.1847, 0.0746], ["O", 0.9751, 0.4153, 0.7122], ["N", 0.1803, 0.9026, 0.229], ["N", 0.3698, 0.1088, 0.7591], ["O", 0.7216, 0.8464, 0.1551], ["P", 0.736, 0.0937, 0.5194]]}, "run_times": ["r²SCAN and HSE06 on the channel's crystal in our DFT code (8 atoms): 8 s on 16 vCPUs (Intel Xeon).", "melt, quench and vibrations of the glass with PET-MAD, 6 runs (119 atoms): 1,850 to 2,402 s each on 4 vCPUs (AMD EPYC).", "r²SCAN relaxation of the glass in our DFT code, with no result: 1,349 s on 16 vCPUs (Intel Xeon).", "r²SCAN relaxation of the glass in our DFT code, 5 runs (119 atoms): 199 to 255 s each on 16 vCPUs (AMD EPYC, Intel Xeon).", "levels of the glass in our DFT code, once with HSE06 and twice with dielectric-dependent PBE0, 5 runs (119 atoms): 127 to 495 s each on 16 vCPUs (AMD EPYC, Intel Xeon).", "melt and quench of the insulator on the channel with PET-MAD, 10 runs (298 atoms): 1,329 to 3,364 s each on 16 vCPUs (AMD EPYC).", "r²SCAN relaxation of the stack in our DFT code, 10 runs (394 atoms): 224 to 762 s each on 16 vCPUs (AMD EPYC, Intel Xeon)."]}